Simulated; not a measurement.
{"formula": "KFeTaS3", "space_group": "P2_1/m", "property": "band gap", "method": {"name": "HSE06, without phonons or spin–orbit coupling", "program": "dft", "known_error": "In our tests on 44 magnetic insulators of 3d metals, HSE06 missed the measured gap, mostly an edge of absorption, by 0.7 eV on average, and was usually too wide."}, "notes": ["Whether the gap is direct is judged in the zone of the magnetic cell, which is twice as large as the crystal's primitive cell and folds its bands.", "HSE06 can open a false gap in a magnetic chalcogenide, pnictide or intermetallic compound of V, Cr, Fe, Co or Ni that is really a metal, or make a real gap far too wide: in one of our tests three times the measured one.", "HSE06 with spin–orbit coupling isn't set up here for magnets.", "Spin–orbit coupling, which is left out, may change this gap.", "The remaining notes are on the crystal's structure and ground state.", "r²SCAN can give a metal moments that are too large, or that the real one lacks, and can choose the wrong order.", "r²SCAN puts the magnetic metals Cr, Fe and Co too low in energy beside many of their compounds, so this crystal's energy above the hull may be too high."], "caution": "The crystal's structure or ground state is in some doubt; see the notes after the results.", "values": {"band_gap_eV": 0.41, "gap_type": "indirect", "least_direct_gap_eV": 0.9, "band_gap_with_spin_orbit_eV": null}, "structure": {"cell": {"a": 8.318, "b": 3.522, "c": 9.299, "beta": 115.03}, "sites": [["K", "2e", 0.2432, 0.25, 0.2582], ["Fe", "2e", 0.085, 0.25, 0.6057], ["Ta", "2e", 0.7014, 0.25, 0.1759], ["S", "2e", 0.1091, 0.25, 0.8592], ["S", "2e", 0.5345, 0.25, 0.8682], ["S", "2e", 0.7688, 0.25, 0.4586]], "relaxed_in": "r²SCAN", "starting_structure": "a calculated one from the Alexandria database"}, "ground_state": {"method": "r²SCAN", "program": "dft", "energy_above_hull_meV_per_atom": 17, "band_gap_eV": 0.0, "band_gap_with_spin_orbit_eV": 0.0, "magnetic_order": "antiferromagnetic", "kind_of_order_is_decided_in_this_method": false}, "notes_on_the_results": {"notes": ["The remaining notes are on the crystal's structure and ground state.", "The magnetic order is undecided, since the lowest states are too close to rank with confidence.", "The ground state's bands, in r²SCAN, touch or overlap only slightly, and that functional can close a real gap."]}, "run_times": {"this_property": ["HSE06 single point with band energies, 3 runs (24 atoms, 36 k-points, spin-polarised): from 65 s (bands at 14 k-points) to 2.4 min (bands at 15 k-points) on 32 vCPUs, summing to 4.9 min.", "PBEsol+U single point (24 atoms, 6 k-points, spin-polarised): 11 s on 4 vCPUs (Intel Xeon).", "HSE06 single point (24 atoms, 36 k-points, spin-polarised): 79 s on 32 vCPUs (Intel Xeon).", "Together these used 3.3 vCPU-hours."]}}